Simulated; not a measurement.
{"formula": "La6MgZn5", "space_group": "Immm", "property": "electric field gradients and quadrupole couplings", "method": {"name": "r²SCAN", "program": "dft", "known_error": "In our tests on 74 crystals, 83 quadrupole couplings of various elements lay typically 10% from the measured ones, and within 25% four times in five, though small ones can be far off."}, "notes": ["The gradients are for atoms at rest. Vzz is the tensor's principal value of largest size. A coupling is the size of eQVzz/h, for the isotope's tabulated quadrupole moment Q (Stone, IAEA, INDC(NDS)-0833, 2021). A site's number counts its element's sites in the structure's order."], "caution": "Some of these results are doubtful; see the notes after them.", "values": {"sites": {"La1": {"Vzz_1e21_V_per_m2": -2.59, "asymmetry": 0.68, "Vzz_axis": "along c", "isotope": "139La", "quadrupole_coupling_size_MHz": 12.9, "highest_NQR_line_MHz": 2.63}, "La2": {"Vzz_1e21_V_per_m2": 1.07, "asymmetry": 0.68, "Vzz_axis": "along its bonds to Mg and Zn", "isotope": "139La", "quadrupole_coupling_size_MHz": 5.33, "highest_NQR_line_MHz": 1.08}, "Mg": {"Vzz_1e21_V_per_m2": -0.12, "asymmetry": 0.28, "isotope": "25Mg", "quadrupole_coupling_size_MHz": 0.591, "highest_NQR_line_MHz": 0.175}, "Zn1": {"Vzz_1e21_V_per_m2": -1.25, "asymmetry": 0.38, "isotope": "67Zn", "quadrupole_coupling_size_MHz": 3.7, "highest_NQR_line_MHz": 1.08}, "Zn2": {"Vzz_1e21_V_per_m2": 0.99, "asymmetry": 0.37, "isotope": "67Zn", "quadrupole_coupling_size_MHz": 2.92, "highest_NQR_line_MHz": 0.853}, "Zn3": {"Vzz_1e21_V_per_m2": -0.15, "asymmetry": 0.34, "isotope": "67Zn", "quadrupole_coupling_size_MHz": 0.439, "highest_NQR_line_MHz": 0.129}}}, "structure": {"cell": {"a": 5.347, "b": 7.574, "c": 16.071}, "sites": [["La", "4g", 0, 0.2665, 0], ["La", "8l", 0, 0.2425, 0.3277], ["Mg", "2b", 0, 0.5, 0.5], ["Zn", "2c", 0.5, 0.5, 0], ["Zn", "4i", 0, 0, 0.1542], ["Zn", "4j", 0.5, 0, 0.3335]], "relaxed_in": "r²SCAN", "starting_structure": "a calculated one from the Alexandria database"}, "ground_state": {"method": "r²SCAN", "program": "dft", "energy_above_hull_meV_per_atom": 7, "magnetic_order": "none"}, "notes_on_the_results": {"notes": ["At La2, a coarser mesh of k-points changes the gradient by 8%.", "At Mg, Zn1, Zn2 and Zn3, a coarser mesh of k-points may change the gradient by up to a quarter, or by 0.04 × 10²¹ V/m² where it is small."]}, "run_times": {"this_property": ["r²SCAN single point with electric field gradients (12 atoms, 576 k-points): 22 s on 16 vCPUs (AMD EPYC).", "r²SCAN single point with electric field gradients (12 atoms, 243 k-points): 37 s on 4 vCPUs (AMD EPYC).", "Together these used 8.3 vCPU-minutes."]}}